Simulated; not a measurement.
{"formula": "Sr3In3Sn2", "space_group": "Cmcm", "property": "relaxed structure and formation energy", "method": {"name": "r²SCAN", "program": "dft", "known_error": "On alloys and other crystals with few anions or none in our tests, it missed measured formation enthalpies by 0.05 eV per atom and volumes by 1.5% on average. Its competing phases and elements may have used any of our builds. Put on one zero, their energies agreed within 0.13 meV per atom in nine of ten, but about one magnetic run in fifty ended in another state."}, "notes": ["A learned potential took the relaxation's first steps, and DFT finished it. No distortion of lower symmetry was looked for, except any that an order of spins or orbitals brings, so the crystal may be unstable against one.", "The values with spin–orbit coupling rest on a further run, with no atom moved. All the others leave it out.", "The hull is built from a list of measured and predicted phases of these elements, in the same method. Most of those were relaxed by a learned potential and then loosely by DFT, which in a few left the potential's cell as it was.", "The states at the Fermi level are averaged over about 0.1 eV.", "A label such as Sr1 counts that element's sites, in the structure's order.", "The formation energy is relative to fcc Sr (ferromagnetic in r²SCAN, unlike the real metal; the moments lower that metal by about 8 meV per Sr atom), tetragonal In and grey Sn.", "Our list of phases has no other structure of this formula, so none was compared.", "r²SCAN puts grey tin, the reference for Sn, about 0.1 eV per atom too far below white tin, the metal (against the real difference in Mehl et al., arXiv:2010.07168). So a metal's formation energy can be about 0.1 eV too high for each Sn atom, as our fit to measured intermetallics also finds, with a wide scatter. That changes its energy above the hull only where elemental Sn is a competing phase."], "structure": {"cell": {"a": 5.14, "b": 11.897, "c": 16.535}, "sites": [["Sr", "4c", 0, 0.149, 0.25], ["Sr", "8f", 0, 0.4227, 0.1113], ["In", "4c", 0, 0.8647, 0.25], ["In", "8f", 0, 0.1211, 0.0337], ["Sn", "8f", 0, 0.2845, 0.6062]], "relaxed_in": "r²SCAN", "before_relaxation": {"source": "a calculated one from the Alexandria database", "space_group": "Cmcm", "cell": {"a": 4.956, "b": 12.257, "c": 16.919}, "sites": [["Sr", "4c", 0, 0.1561, 0.25], ["Sr", "8f", 0, 0.4332, 0.1106], ["In", "4c", 0, 0.8793, 0.25], ["In", "8f", 0, 0.1244, 0.0349], ["Sn", "8f", 0, 0.2743, 0.6106]]}}, "values": {"formation_energy_eV_per_atom": -0.585, "energy_above_hull_meV_per_atom": 84, "cohesive_energy_eV_per_atom": 2.97, "band_gap_eV": 0.0, "states_at_fermi_level_per_eV_per_atom": 0.5, "unenhanced_sommerfeld_coefficient_mJ_per_K2_per_mol_of_atoms": 1.18, "density_g_per_cm3": 5.55, "volume_Å3_per_atom": 31.6, "magnetic_order": "none", "formation_energy_with_spin_orbit_eV_per_atom": -0.589, "band_gap_with_spin_orbit_eV": 0.0, "states_at_fermi_level_with_spin_orbit_per_eV_per_atom": 0.49, "dimensions_of_bonding": 3, "is_polar": false, "nearest_neighbours_Å": {"In–Sn": 2.97, "Sr–In": 3.38, "Sr–Sn": 3.49}, "neighbours": {"Sr1": "5 In (1 at 3.38, 2 at 3.59 and 2 at 3.63 Å), 4 Sn at 3.59 Å and 2 Sr at 3.98 Å", "Sr2": "4 Sn (1 at 3.49, 2 at 3.56 and 1 at 3.95 Å), 7 In at 3.51 to 3.81 Å and 2 Sr at 3.98 and 4.11 Å", "In1": "2 Sn at 2.97 Å (107° apart) and 7 Sr (1 at 3.38, 4 at 3.51 and 2 at 3.63 Å)", "In2": "3 Sn (1 at 3.02 and 2 at 3.05 Å), 1 In at 3.09 Å and 6 Sr at 3.55 to 3.81 Å", "Sn": "4 In (1 at 2.97, 1 at 3.02 and 2 at 3.05 Å) and 6 Sr at 3.49 to 3.95 Å"}, "lowest_mixture_of_other_formulas": [{"formula": "SrIn2", "space_group": "P6_3/mmc", "share_of_atoms": 0.375, "formation_energy_eV_per_atom": -0.621, "structure_is_from": "the Materials Project"}, {"formula": "SrInSn", "space_group": "P6_3/mmc", "share_of_atoms": 0.375, "formation_energy_eV_per_atom": -0.633, "structure_is_by_analogy": true}, {"formula": "SrSn", "space_group": "Cmcm", "share_of_atoms": 0.25, "formation_energy_eV_per_atom": -0.795, "structure_is_from": "the Materials Project"}], "energy_above_that_mixture_meV_per_atom": 84}, "notes_on_the_results": {"notes": ["No lower state came from starting with parallel or opposed spins."]}, "run_times": {"relaxation_and_ground_state": ["The learned potential PET-MAD, first guess at the structure, which DFT may not use (16 atoms): 17 s on 4 vCPUs (Intel Xeon).", "r²SCAN single point, 3 runs (16 atoms): from 27 s (80 k-points, light settings) to 44 s (24 k-points, spin-polarised) on 4 vCPUs (Intel Xeon), summing to 98 s.", "r²SCAN single point, 8 runs: from 15 s (16 atoms, 80 k-points, spin-polarised, light settings) to 69 s (32 atoms, 48 k-points, spin-polarised, light settings) on 16 vCPUs (Intel Xeon), summing to 3.8 min.", "r²SCAN relaxation (16 atoms, 96 k-points, 7 steps): 38 s on 16 vCPUs (Intel Xeon).", "r²SCAN single point with band energies (16 atoms, 96 k-points, bands at 112 k-points): 79 s on 16 vCPUs (Intel Xeon).", "r²SCAN single point with density of states (16 atoms, 54 k-points, 432-point k-mesh for the density of states): 45 s on 16 vCPUs (Intel Xeon).", "r²SCAN+SOC single point with density of states (16 atoms, 54 k-points, 432-point k-mesh for the density of states): 86 s on 16 vCPUs (Intel Xeon).", "Together these used 2.2 vCPU-hours."]}}